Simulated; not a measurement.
{"formula": "V2CrNiIr2Al2", "space_group": "P-4m2", "property": "relaxed structure and formation energy", "method": {"name": "r²SCAN", "program": "dft", "known_error": "On magnetic metals in our tests, it missed measured formation enthalpies by 0.08 eV per atom and volumes by 2% on average. Its competing phases and elements may have used any of our builds. Put on one zero, their energies agreed within 0.13 meV per atom in nine of ten, but about one magnetic run in fifty ended in another state."}, "notes": ["A learned potential took the relaxation's first steps, and DFT finished it. No distortion of lower symmetry was looked for, except any that an order of spins or orbitals brings, so the crystal may be unstable against one.", "The values with spin–orbit coupling rest on a further run, with no atom moved and the spins started along c. All the others leave it out.", "The hull is built from a list of measured and predicted phases of these elements, in the same method. Most of those were relaxed by a learned potential and then loosely by DFT, which in a few left the potential's cell as it was.", "In our tests the cohesive energies of 22 transition metals missed by 0.4 eV per atom on average, and a compound carries its elements' errors in proportion.", "The states at the Fermi level are averaged over about 0.1 eV.", "A label such as Ir1 counts that element's sites, in the structure's order.", "Our list of phases has no other structure of this formula, so none was compared.", "r²SCAN puts the magnetic metals Cr, Fe and Co too low in energy beside many of their compounds, so one that has been made can seem unstable, most of all where that element is among its competing phases. In our tests, the formation energies of CoSb, Co₂P, Zr₂Co, HfCo₂, FeGe, FeSi and Cr₃Si lay about 0.1 to 0.2 eV per atom above measured ones, but those of Pt's alloys with Cr or Fe (CrPt₃, FePt, FePt₃ and Fe₃Pt) lay about as far below.", "r²SCAN can give a metal moments that are too large, or that the real one lacks, and can choose the wrong order."], "structure": {"cell": {"a": 4.167, "c": 6.041}, "sites": [["V", "2g", 0, 0.5, 0.2381], ["Cr", "1a", 0, 0, 0], ["Ni", "1c", 0.5, 0.5, 0.5], ["Ir", "1b", 0.5, 0.5, 0], ["Ir", "1d", 0, 0, 0.5], ["Al", "2g", 0, 0.5, 0.7391]], "relaxed_in": "r²SCAN", "before_relaxation": {"source": "a calculated one from the Open Quantum Materials Database", "space_group": "P-4m2", "cell": {"a": 4.164, "c": 6.055}, "sites": [["V", "2g", 0, 0.5, 0.2349], ["Cr", "1a", 0, 0, 0], ["Ni", "1c", 0.5, 0.5, 0.5], ["Ir", "1b", 0.5, 0.5, 0], ["Ir", "1d", 0, 0, 0.5], ["Al", "2g", 0, 0.5, 0.7401]]}}, "values": {"formation_energy_eV_per_atom": -0.601, "energy_above_hull_meV_per_atom": 54, "cohesive_energy_eV_per_atom": 5.46, "band_gap_eV": 0.0, "states_at_fermi_level_per_eV_per_atom": 0.51, "unenhanced_sommerfeld_coefficient_mJ_per_K2_per_mol_of_atoms": 1.2, "density_g_per_cm3": 10.31, "volume_Å3_per_atom": 13.11, "magnetic_order": "ferrimagnetic", "kind_of_order_is_decided_in_this_method": true, "net_moment_μB_per_formula_unit": 1.03, "formation_energy_with_spin_orbit_eV_per_atom": -0.597, "band_gap_with_spin_orbit_eV": 0.0, "states_at_fermi_level_with_spin_orbit_per_eV_per_atom": 0.51, "dimensions_of_bonding": 3, "is_polar": false, "nearest_neighbours_Å": {"V–Cr": 2.53, "V–Ir": 2.53, "Ir–Al": 2.54, "Ni–Al": 2.54}, "neighbours": {"V": "2 Cr at 2.53 Å, 4 Ir (2 at 2.53 and 2 at 2.62 Å), 2 Ni at 2.62 Å and 6 Al (4 at 2.95, 1 at 3.01 and 1 at 3.03 Å)", "Cr": "4 V at 2.53 Å, 4 Al at 2.61 Å and 6 Ir (4 at 2.95 and 2 at 3.02 Å)", "Ni": "4 Al at 2.54 Å, 4 V at 2.62 Å and 6 Ir (4 at 2.95 and 2 at 3.02 Å)", "Ir1": "4 V at 2.53 Å, 4 Al at 2.61 Å, 4 Cr at 2.95 Å and 2 Ni at 3.02 Å", "Ir2": "4 Al at 2.54 Å, 4 V at 2.62 Å, 4 Ni at 2.95 Å and 2 Cr at 3.02 Å", "Al": "2 Ni at 2.54 Å, 4 Ir (2 at 2.54 and 2 at 2.61 Å), 2 Cr at 2.61 Å and 6 V (4 at 2.95, 1 at 3.01 and 1 at 3.03 Å)"}, "lowest_mixture_of_other_formulas": [{"formula": "IrAl", "space_group": "Pm-3m", "share_of_atoms": 0.333, "formation_energy_eV_per_atom": -1.037, "structure_is_from": "the Materials Project"}, {"formula": "V3Ir", "space_group": "Pm-3n", "share_of_atoms": 0.333, "formation_energy_eV_per_atom": -0.563, "structure_is_from": "the Materials Project"}, {"formula": "Ni5Al3", "space_group": "Cmmm", "share_of_atoms": 0.167, "formation_energy_eV_per_atom": -0.559, "structure_is_from": "the Materials Project"}, {"formula": "Cr", "share_of_atoms": 0.125}, {"formula": "NiAl", "space_group": "Pm-3m", "share_of_atoms": 0.042, "formation_energy_eV_per_atom": -0.676, "structure_is_from": "the Materials Project"}], "energy_above_that_mixture_meV_per_atom": 54}, "notes_on_the_results": {"notes": ["The formation energy is relative to bcc V, antiferromagnetic bcc Cr, ferromagnetic fcc Ni, fcc Ir and fcc Al."]}, "run_times": {"relaxation_and_ground_state": ["The learned potential PET-OMat, first guess at the structure, which DFT may not use (8 atoms): 10 s on 4 vCPUs (AMD EPYC).", "r²SCAN single point, 3 runs (8 atoms, spin-polarised): from 46 s (96 k-points) to 2.8 min (490 k-points, light settings) on 4 vCPUs (AMD EPYC), summing to 4.4 min.", "r²SCAN single point (16 atoms, 256 k-points, spin-polarised, light settings): 43 s on 16 vCPUs (AMD EPYC).", "r²SCAN relaxation, 2 runs (8 atoms, 384 k-points): 21 s (5 steps) and 25 s (6 steps) on 4 vCPUs (AMD EPYC).", "r²SCAN relaxation, 3 runs (16 atoms, spin-polarised): from 35 s (432 k-points, 4 steps) to 56 s (144 k-points, 9 steps) on 16 vCPUs (AMD EPYC), summing to 2.1 min.", "r²SCAN single point, 8 runs: from 11 s (8 atoms, 490 k-points, light settings) to 61 s (16 atoms, 196 k-points, spin-polarised, light settings) on 4 vCPUs (AMD EPYC), summing to 4.2 min.", "r²SCAN single point (16 atoms, 432 k-points, spin-polarised): 19 s on 16 vCPUs (AMD EPYC).", "r²SCAN relaxation, 3 runs (spin-polarised): from 2.6 min (8 atoms, 288 k-points, 9 steps) to 6.7 min (16 atoms, 144 k-points, 10 steps) on 16 vCPUs (AMD EPYC), summing to 16 min.", "r²SCAN relaxation, with its SCF unconverged (8 atoms, 288 k-points, spin-polarised): 73 s on 16 vCPUs (AMD EPYC).", "r²SCAN single point with band energies (8 atoms, 810 k-points, bands at 207 k-points, spin-polarised): 18 s on 16 vCPUs (AMD EPYC).", "r²SCAN single point with density of states (8 atoms, 245 k-points, 1,960-point k-mesh for the density of states, spin-polarised): 14 s on 16 vCPUs (AMD EPYC).", "r²SCAN+SOC single point with density of states (8 atoms, 245 k-points, 1,960-point k-mesh for the density of states): 36 s on 16 vCPUs (AMD EPYC).", "Together these used 6.4 vCPU-hours."]}}